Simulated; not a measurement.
{"formula": "Y2RhPtGa4", "space_group": "Amm2", "property": "Bader charges", "method": {"name": "r²SCAN, with Bader's analysis of the density", "program": "our DFT code", "known_error": "In our tests on over 100 crystals, our DFT code's and VASP's mean charges of an element differed by 0.01 e in the median, and by about 0.3 e at most, in perchlorates, where our DFT code's match a calculation with all the electrons."}, "notes": ["Sites are numbered by element in the order of the structure's list, and are given only where an element's atoms differ by 0.05 e or more.", "A Bader charge is not an oxidation state: in a salt it's usually smaller, and in an alloy it also counts how the atoms share the space.", "Our own script averages the atoms' charges, and gives any maximum of the density on a bond between two like atoms of a non-metal or metalloid to those atoms.", "Electrons between the atoms, as in an electride, count as an atom's unless the density has a maximum there.", "The values leave out spin–orbit coupling."], "structure": {"cell": {"a": 6.648, "b": 4.327, "c": 10.141}, "sites": [["Y", "2a", 0, 0, 0], ["Y", "2b", 0.5, 0, 0.1652], ["Rh", "2a", 0, 0, 0.2856], ["Pt", "2b", 0.5, 0, 0.8773], ["Ga", "4c", 0.1932, 0, 0.7144], ["Ga", "4c", 0.3024, 0, 0.4471]], "relaxed_in": "r²SCAN", "starting_structure": "a calculated one from the Open Quantum Materials Database"}, "values": {"mean_charges_e": {"Y": 1.71, "Rh": -1.31, "Pt": -1.66, "Ga": -0.11}, "charges_of_unlike_sites_e": {"Ga1": -0.15, "Ga2": -0.08}, "mean_basin_volumes_Å3": {"Y": 15.1, "Rh": 21.9, "Pt": 24.5, "Ga": 17.3}}, "ground_state": {"method": "r²SCAN", "program": "our DFT code", "energy_above_hull_meV_per_atom": 23, "magnetic_order": "none"}, "run_times": {"this_property": ["Our DFT code, r²SCAN single point with Bader charges (8 atoms, 600 k-points): 43 s on 4 vCPUs (AMD EPYC)."]}}